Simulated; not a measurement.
{"formula": "Cu4Zn3Ga", "space_group": "P4/mmm", "property": "plasma frequency and Fermi velocity", "method": {"name": "r²SCAN", "program": "The DFT code and BoltzTraP2 26.3.1", "known_error": "In our tests on 28 metals, its plasma frequencies missed the measured ones by 13% in the median and were mostly too high, most of all in the magnets Fe and FeSn, at 1.7 and 2.6 times the measured."}, "notes": ["BoltzTraP2 interpolated the bands from 1224 irreducible k-points. The sums over the Fermi surface are at 300 K, without spin–orbit coupling. The plasma frequency is Drude's, unscreened. All electrons are taken to have one mean free path λ, which isn't calculated. Correlations that make electrons heavier are left out."], "structure": {"cell": {"a": 4.151, "c": 5.842}, "sites": [["Cu", "4i", 0, 0.5, 0.2495], ["Zn", "1a", 0, 0, 0], ["Zn", "1b", 0, 0, 0.5], ["Zn", "1c", 0.5, 0.5, 0], ["Ga", "1d", 0.5, 0.5, 0.5]], "relaxed_in": "r²SCAN", "starting_structure": "a calculated one from the Alexandria database"}, "values": {"plasma_frequency_eV": 8.85, "rms_fermi_velocity_1e5_m_per_s": 13.4, "resistivity_times_mean_free_path_1e-16_ohm_m2": 8.53, "lowest_plasma_frequency_eV": 8.55, "highest_plasma_frequency_eV": 9.0, "resistivity_times_mean_free_path_along_best_axis_1e-16_ohm_m2": 8.2, "resistivity_times_mean_free_path_along_worst_axis_1e-16_ohm_m2": 9.3}, "ground_state": {"method": "r²SCAN", "program": "dft", "energy_above_hull_meV_per_atom": 20, "magnetic_order": "none"}, "notes_on_the_results": {"notes": ["The plasma frequency is 9.00 eV in the ab plane and 8.55 along c, with a root mean square of 8.85. On their own k-mesh, these sums have 0.21 states per eV and atom at the Fermi level.", "The resistivity times λ is 8.20 × 10⁻¹⁶ Ω m² in the ab plane and 9.30 along c, with a harmonic mean of 8.53.", "The remaining notes are on the crystal's structure and ground state.", "The crystal's relaxation began in space group Pmma with 16 atoms in the primitive cell, and ended within 0.03 Å of the higher symmetry of space group P4/mmm."]}, "run_times": {"this_property": ["r²SCAN single point with band energies, 2 runs (8 atoms, 490 k-points): 15 s (bands at 84 k-points) and 22 s (bands at 189 k-points) on 4 vCPUs (Intel Xeon).", "r²SCAN single point with band energies, 5 runs (8 atoms, 490 k-points): from 8 s to 22 s (both of those: bands at 320 k-points) on 16 vCPUs, summing to 73 s.", "BoltzTraP2, band interpolation and Boltzmann transport, 4 runs (8 atoms): from 8 s (4 bands, 84 irreducible k-points) to 18 s (6 bands, 1,224 irreducible k-points) on 4 vCPUs (Intel Xeon), summing to 50 s.", "Together these used 25 vCPU-minutes."]}}